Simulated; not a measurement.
{"formula": "SnVSe2", "space_group": "P-6m2", "property": "magnetocrystalline anisotropy and orbital moments", "method": {"name": "r²SCAN with spin–orbit coupling, in the projected form, by second variation, summed by tetrahedra", "program": "dft", "known_error": "On 20 ferromagnetic metals in our tests, given their measured structures and orders, it had the measured easy direction for 16 and the anisotropy constant within a factor of two for 10, but another order can reverse its sign. r²SCAN has no unique form for spins that can tilt. On 60 random magnets with small cells, in the DFT code but with smearing, older PAW data and coarser k-meshes, the spin–orbit part in its multicollinear form, which we trust less, differed from the projected form's by a median of 21%, and had the other sign for 6. In the projected form, second variation came within 10% of self-consistent runs for 56 of the 58 of those that had both."}, "notes": ["The anisotropy is for 0 K, and includes the dipolar energy. We haven't tested the orbital moments against measurements.", "The remaining notes are on the crystal's structure and ground state.", "Without a U, r²SCAN can turn an insulating sulfide or selenide with moments into a metal, as r²SCAN did GaV₄S₈ in our tests, though most such metals had no gap in HSE06 either.", "r²SCAN can give a metal moments that are too large, or that the real one lacks, and can choose the wrong order."], "caution": "The crystal's structure or ground state is in some doubt; see the notes after the results.", "structure": {"cell": {"a": 3.409, "c": 8.969}, "sites": [["Sn", "1a", 0, 0, 0], ["V", "1d", "1/3", "2/3", 0.5], ["Se", "2g", 0, 0, 0.3284]], "relaxed_in": "r²SCAN", "starting_structure": "a calculated one from the Alexandria database"}, "values": {"anisotropy_constant_MJ_per_m3": 0.084, "anisotropy_energy_meV_per_magnetic_atom": 0.047, "easy_axis": "[120]", "hard_axis": "c", "direction_is_clear_of_the_k_point_error": true, "orbital_moments_μB": {"spins along [120]": {"V": -0.001}, "spins along a": {"V": -0.008}}}, "ground_state": {"method": "r²SCAN", "program": "dft", "energy_above_hull_meV_per_atom": 134, "magnetic_order": "antiferromagnetic"}, "notes_on_the_results": {"notes": ["In the calculated order, spins are opposed in 2/3 of the V–V pairs at 3.41 Å. The real crystal's pattern can be another.", "Spin–orbit coupling is added to the collinear state by second variation. In r²SCAN the spin moments within atomic spheres are V ±1.21, Se ±0.04 μB.", "The easiest direction is [120]. Spins along a cost 0.047 meV per magnetic atom more, and along c, the hardest, 0.220. The barrier between the first two is K = 0.084 MJ/m³, to within about 0.025 from the k-points and how they are summed. The order has less symmetry than the crystal, and this is for the domain whose spins are reversed by the shortest step along [110] and kept by that along a.", "In meV per magnetic atom, the energy along a less that along [120] is made of +0.056 from spin–orbit coupling in second variation with smearing, +0.004 from removing the smearing and −0.012 from the dipolar fields between the atoms (without a sample's shape). Half the change in each element's spin–orbit energy is Sn +0.009, V +0.008, Se +0.038. That splits what two elements cause together equally between them, and would add up to the first part if second order were exact.", "Orbital moments are means over a site's atoms, projected on orthogonalised (Löwdin) atomic orbitals, in second variation, and positive where parallel to the atom's spin.", "The dipolar part is summed over the spin density of the run without spin–orbit coupling. It leaves out each atom's field on itself, taking an atom to be all the points that lie nearest to it.", "In its projected form, r²SCAN sees the spin density only along the direction that is being tested, so a tilt of the spins away from that direction has no exchange field.", "The finest k-mesh has 2,048 points. The directions' energies are summed on it by tetrahedra, which have no smearing but converge more slowly with the k-mesh. The density, the spin and orbital moments and the elements' shares have a Gaussian smearing of 0.1 eV. The PAW data and the cutoff, of 495 eV, are the defaults of the DFT code.", "The remaining notes are on the crystal's structure and ground state.", "In its magnetic order, a distortion strains the crystal by up to 0.9% and shifts atoms by up to 0.03 Å, which is averaged out in the structure that is given."]}, "run_times": {"this_property": ["r²SCAN single point (8 atoms, 256 k-points, spin-polarised): 36 s on 4 vCPUs (Intel Xeon).", "NumPy and SciPy, dipolar sum over the spin density: 4 s on 4 vCPUs (Intel Xeon).", "r²SCAN single point with force-theorem magnetic anisotropy, continued from the converged state (8 atoms, 256 k-points, 2,048-point k-mesh for the non-self-consistent bands, spin-polarised): 9.0 min on 4 vCPUs (Intel Xeon).", "Together these used 39 vCPU-minutes."]}}